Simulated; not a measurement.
{"formula": "LaGaTiO5", "space_group": "C2/c", "property": "Seebeck coefficient against doping and temperature", "of": {"carriers": "holes"}, "method": {"name": "Boltzmann equation at a constant relaxation time, on r²SCAN's bands with spin–orbit coupling", "program": "The DFT code and BoltzTraP2 26.3.1", "known_error": "In our only tests with gaps over 1 eV in r²SCAN, on three oxides and TiCoSb, whose gaps reach 2.2 eV, it fell short of all 14 measured coefficients, typically by a third."}, "notes": ["BoltzTraP2 interpolated the bands from 300 k-points that symmetry leaves distinct, and misses further points near the edges by about 2 meV.", "Each mass is that of one parabolic band with as many holes and the same conductivity or Seebeck coefficient.", "The values without an axis are for grains of all orientations side by side. In so low a symmetry the axes are the conductivity's principal ones, which are found anew at each doping and temperature.", "While one sign of carrier conducts, the coefficient depends on how the relaxation time changes with energy, and not on its length. The second set of values has scattering in proportion to the density of states, which in doped crystals missed measurements by more, nearly always falling short, and sometimes had the wrong sign.", "Doping only moves the Fermi level in the static crystal's bands, which is crude at 10²¹ per cm³. Phonon drag and polarons are left out, and whether the crystal can be so doped or so heated isn't calculated.", "The remaining notes are on the crystal's structure and ground state.", "In a wide-gap oxide of Ti, V, Nb, Ta, Mo or W, the gap in r²SCAN is typically 0 to 15% below the measured edge of absorption, by our tests."], "caution": "Some of these results are doubtful; see the notes after them.", "structure": {"cell": {"a": 6.709, "b": 9.115, "c": 7.216, "beta": 112.3}, "sites": [["La", "4e", 0, 0.3304, 0.25], ["Ga", "4e", 0, 0.6842, 0.25], ["Ti", "4a", 0, 0, 0], ["O", "4e", 0, 0.0655, 0.25], ["O", "8f", 0.1034, 0.2029, 0.5965], ["O", "8f", 0.1937, 0.4435, 0.9256]], "relaxed_in": "r²SCAN", "starting_structure": "a calculated one from the Alexandria database"}, "values": {"net_doping_per_cm3": [1e+18, 1e+19, 1e+20, 1e+21], "seebeck_coefficient_microvolt_per_K": {"300 K": [694, 496, 302, 132], "600 K": [784, 585, 388, 196], "900 K": [823, 625, 426, 230]}, "seebeck_coefficient_with_scattering_by_density_of_states_microvolt_per_K": {"300 K": [629, 431, 238, 83], "600 K": [727, 529, 332, 149], "900 K": [777, 579, 381, 188]}, "seebeck_coefficient_by_axis_microvolt_per_K": {"best conducting": {"300 K": [696, 498, 304, 134], "600 K": [780, 582, 384, 191], "900 K": [814, 616, 418, 220]}, "second": {"300 K": [691, 493, 298, 133], "600 K": [792, 594, 397, 209], "900 K": [837, 638, 440, 245]}, "third": {"300 K": [693, 495, 299, 122], "600 K": [780, 582, 384, 195], "900 K": [835, 637, 439, 246]}}, "conductivity_over_relaxation_time_1e18_per_ohm_m_s": {"300 K": [0.011, 0.11, 1.1, 10], "600 K": [0.0096, 0.096, 0.95, 9.0], "900 K": [0.0079, 0.079, 0.79, 7.5]}, "conductivity_over_relaxation_time_by_axis_1e18_per_ohm_m_s": {"best conducting": {"300 K": [0.021, 0.21, 2.1, 20], "600 K": [0.018, 0.18, 1.8, 17], "900 K": [0.014, 0.14, 1.4, 13]}, "second": {"300 K": [0.0091, 0.091, 0.89, 7.8], "600 K": [0.0077, 0.077, 0.77, 7.3], "900 K": [0.0067, 0.067, 0.67, 6.5]}, "third": {"300 K": [0.004, 0.04, 0.4, 3.6], "600 K": [0.0032, 0.032, 0.32, 3.0], "900 K": [0.0027, 0.027, 0.27, 2.6]}}, "fermi_level_below_the_valence_band_top_eV": {"300 K": [-0.14, -0.08, -0.02, 0.06], "600 K": [-0.35, -0.23, -0.11, 0.03], "900 K": [-0.58, -0.4, -0.22, -0.03]}, "conductivity_mass_in_electron_masses": {"300 K": [2.5, 2.5, 2.5, 2.7], "600 K": [2.9, 2.9, 3.0, 3.1], "900 K": [3.6, 3.6, 3.6, 3.8]}, "seebeck_mass_in_electron_masses": {"300 K": [4.7, 4.8, 4.8, 5.1], "600 K": [4.7, 4.7, 4.7, 4.7], "900 K": [4.3, 4.3, 4.3, 4.1]}, "highest_power_factor_over_relaxation_time_1e10_W_per_m_K2_s": {"300 K": 18, "600 K": 35, "900 K": 40}, "doping_at_that_power_factor_per_cm3": {"300 K": 1e+21, "600 K": 1e+21, "900 K": 1e+21}, "seebeck_coefficient_at_that_power_factor_microvolt_per_K": {"300 K": 132, "600 K": 196, "900 K": 230}, "gap_of_these_bands_eV": 3.35}, "ground_state": {"method": "r²SCAN", "program": "dft", "energy_above_hull_meV_per_atom": 30, "magnetic_order": "none"}, "notes_on_the_results": {"notes": ["The bands have a gap of 3.35 eV, against a gap of 3.35 eV without spin–orbit coupling. r²SCAN puts empty f bands too low and filled ones too high, so these results would be unreliable if the narrow f bands of La lay near a band edge, which this calculation doesn't tell.", "Within 0.3 eV of their top, the valence bands have maxima at a point near k = (0.31, 0, −0.25) (2 valleys), at Γ (one valley, 0.23 eV lower) and at Γ (one valley, 0.28 eV lower). Here k is in the reciprocal axes of the conventional cell. Valleys with a barrier of under 15 meV between them count as one.", "The highest power factor is sought among the dopings of 10¹⁷ to 10²¹ per cm³ that give the coefficient the carriers' own sign, and leave the Fermi level within 0.5 eV of the gap. At 300, 600 and 900 K it is still rising at one of those limits."]}, "run_times": {"this_property": ["r²SCAN+SOC single point with band energies, 3 runs (16 atoms, 48 k-points): from 10 s (bands at 5 k-points) to 52 s (bands at 264 k-points) on 16 vCPUs (AMD EPYC), summing to 84 s.", "BoltzTraP2, band interpolation and Boltzmann transport (16 atoms, 16 bands, 300 irreducible k-points): 10 s on 4 vCPUs (AMD EPYC).", "BoltzTraP2, band interpolation and search for valleys (16 atoms, 16 bands, 300 irreducible k-points): 4 s on 4 vCPUs (AMD EPYC).", "Together these used 23 vCPU-minutes."]}}